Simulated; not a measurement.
{"formula": "ScAlO3", "space_group": "Pnma", "property": "the elastic constants, and the bulk, shear and Young's moduli", "method": {"name": "small strains, starting from the crystal as relaxed in RPBE", "program": "our DFT code", "run_in": "RPBE", "as_run": ["Our DFT code strained the relaxed crystal, in RPBE."], "in_general": "The cell is strained slightly along each independent direction, its atoms are relaxed, and the elastic constants are read from the stresses, in the ground state's own method and magnetic order. The moduli are Hill's means for a dense polycrystal at 0 K. They say how a perfect crystal gives at first, and nothing of when it yields or breaks. Our DFT code, VASP or ABINIT gives the forces and stresses, and our own scripts fit the constants to them. Outside our DFT code they also relax the atoms, and they correct VASP's stress for its cutoff."}, "notes": ["Our DFT code strained the relaxed crystal, in RPBE."], "values": {"bulk_modulus_in_GPa": 191, "shear_modulus_in_GPa": 109, "Young's_modulus_in_GPa": 274}, "structure": {"cell": {"a": 5.29, "b": 7.385, "c": 5.007}, "sites": [["Sc", "4c", 0.0666, 0.25, 0.4775], ["Al", "4a", 0, 0, 0], ["O", "4c", 0.4528, 0.25, 0.624], ["O", "8d", 0.1954, 0.5636, 0.6932]], "relaxed_in": "RPBE", "starting_structure": "a measured one from the Crystallography Open Database"}, "notes_on_the_results": {"notes": ["Elastic constants in GPa (atoms relaxed under strains of about 1%, x along a and y in the plane of a and b): C₁₁ = 398, C₁₂ = 133, C₁₃ = 113, C₂₂ = 253, C₂₃ = 121, C₃₃ = 360, C₄₄ = 105, C₅₅ = 98.2, C₆₆ = 138.", "A polycrystal, by Hill's mean: bulk modulus 191 GPa, shear modulus 109 GPa, Young's modulus 274 GPa, Poisson's ratio 0.26."]}, "run_times": {"this_calculation": ["Our DFT code, RPBE relaxation in a fixed cell for the elastic constants, 6 runs (20 atoms, 96 k-points): from 7 s (4 steps) to 18 s (5 steps) on 16 vCPUs, summing to 84 s.", "Our DFT code, RPBE relaxation in a fixed cell for the elastic constants (20 atoms, 96 k-points, 1 step): 5 s on 4 vCPUs (AMD EPYC).", "Together these used 23 vCPU-minutes."]}}